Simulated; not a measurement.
{"formula": "Pd12Cu3Ag", "space_group": "P4/mmm", "property": "Bader charges", "method": {"name": "r²SCAN, with Bader's analysis of the density", "program": "our DFT code", "known_error": "In our tests on over 100 crystals, our DFT code's and VASP's mean charges of an element differed by 0.01 e in the median, and by about 0.3 e at most, in perchlorates, where our DFT code's match a calculation with all the electrons."}, "notes": ["A Bader charge is not an oxidation state: in a salt it's usually smaller, and in an alloy it also counts how the atoms share the space.", "Our own script averages the atoms' charges, and gives any maximum of the density on a bond between two like atoms of a non-metal or metalloid to those atoms.", "Electrons between the atoms, as in an electride, count as an atom's unless the density has a maximum there."], "values": {"mean_charges_e": {"Pd": -0.09, "Cu": 0.31, "Ag": 0.16}, "mean_basin_volumes_Å3": {"Pd": 15.3, "Cu": 11.1, "Ag": 14.7}}, "structure": {"cell": {"a": 3.872, "c": 15.426}, "sites": [["Pd", "1a", 0, 0, 0], ["Pd", "1b", 0, 0, 0.5], ["Pd", "2g", 0, 0, 0.2453], ["Pd", "4i", 0, 0.5, 0.1227], ["Pd", "4i", 0, 0.5, 0.3678], ["Cu", "1c", 0.5, 0.5, 0], ["Cu", "2h", 0.5, 0.5, 0.2455], ["Ag", "1d", 0.5, 0.5, 0.5]], "relaxed_in": "r²SCAN", "starting_structure": "a calculated one from the Alexandria database"}, "ground_state": {"method": "r²SCAN", "program": "our DFT code", "energy_above_hull_meV_per_atom": 5, "magnetic_order": "none"}, "run_times": {"this_property": ["Our DFT code, r²SCAN single point with Bader charges (16 atoms, 864 k-points): 21 s on 16 vCPUs (AMD EPYC)."]}}